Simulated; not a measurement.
{"formula": "Sr2IrNbO6", "space_group": "C2/m", "property": "band gap under pressure", "method": {"name": "r²SCAN, from cells of slightly less and more volume with the shape and atoms relaxed, at 0 K", "program": "dft", "known_error": "In our tests of r²SCAN on nine mostly stiff crystals without moments, the gap's dE/d ln V was on average 1.0 eV from the measured one and its dE/dP 7 meV per GPa, though a soft crystal's error per GPa can be many times that."}, "notes": ["The slopes leave out spin–orbit coupling, which can change them.", "The remaining notes are on the crystal's structure and ground state.", "In our tests on compounds of Rh, Ir, Pd, Pt or Au with oxygen or a halogen, the gap in r²SCAN was typically 30 to 50% narrower than HSE06's, which may itself be too wide.", "With spin–orbit coupling a gap in r²SCAN is usually too narrow, so it needn't be nearer the real one than the gap without."], "caution": "Some of these results are doubtful; see the notes after them.", "structure": {"cell": {"a": 9.752, "b": 5.603, "c": 5.676, "beta": 125.58}, "sites": [["Sr", "4i", 0.2512, 0, 0.7482], ["Ir", "2a", 0, 0, 0], ["Nb", "2d", 0, 0.5, 0.5], ["O", "4i", 0.2538, 0, 0.1992], ["O", "8j", 0.0286, 0.2524, 0.2833]], "relaxed_in": "r²SCAN", "starting_structure": "a calculated one, made by putting other elements into a structure from the Materials Project or the Crystallography Open Database and relaxing it with the learned potential PET-OMat"}, "values": {"gap_slope_with_pressure_meV_per_GPa": 11.5, "gap_slope_with_log_volume_eV": -2.18, "least_direct_gap_slope_with_log_volume_eV": -1.98, "hydrostatic_bulk_modulus_GPa": 189}, "ground_state": {"method": "r²SCAN", "program": "dft", "energy_above_hull_meV_per_atom": 4, "band_gap_eV": 1.59, "band_gap_with_spin_orbit_eV": 1.45, "magnetic_order": "none"}, "notes_on_the_results": {"notes": ["With 2% less and more volume (steps of 0.02 in ln V), and the shape and atoms relaxed, the pressure changes by +3.95 and −3.62 GPa, which is a bulk modulus of 189 GPa. Each 1% of volume changes a by 0.32%, b by 0.39% and c by 0.25%, and the angles too.", "The r²SCAN gap changes by +43 meV when squeezed and by −44 meV when stretched, so dE/d ln V is −2.18 eV and dE/dP is 11.5 meV per GPa.", "The least direct gap changes by +38 meV when squeezed and by −41 meV when stretched, so its dE/d ln V is −1.98 eV and its dE/dP is 10.5 meV per GPa.", "Its elastic constants didn't settle whether the structure is mechanically stable, and these results are for it with its symmetry kept."]}, "run_times": {"this_property": ["r²SCAN relaxation in a fixed cell, 7 runs (10 atoms, 300 k-points): from 11 s (1 step) to 18 s (4 steps) on 16 vCPUs (AMD EPYC), summing to 95 s.", "r²SCAN single point with band energies, 3 runs (10 atoms, 4×4×4 k-mesh): from 15 s (bands at 73 k-points) to 16 s (bands at 74 k-points) on 4 vCPUs (AMD EPYC), summing to 47 s.", "Together these used 28 vCPU-minutes."]}}